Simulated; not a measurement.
{"formula": "Ag4HgSi2S7", "space_group": "Cc", "property": "dielectric response", "method": {"name": "r²SCAN perturbation theory, at 0 K", "program": "dft", "known_error": "In our tests against measurements, in r²SCAN, electronic permittivities over 5, in transition metals' compounds, were typically 16% too high (12 crystals), and static ones under 20 in those compounds were 13% off (10, mostly measured at room temperature)."}, "notes": ["In our tests on crystals that have gaps under 1.5 eV and no Pb or Bi, the electronic permittivity was up to 40% off.", "The indices and the reflectance, at normal incidence, hold well below the gap and above the vibrations, and the polarisability is by Clausius and Mossotti's relation. A single permittivity is a mean over directions, and the single index and the reflectance follow from the mean electronic permittivity. The principal indices are listed lowest first, and the birefringence is their spread.", "Tensors have x along a and y in the plane of a and b, and a Born tensor is that of the atom at its site's listed position, with a row for each direction of the field. An element's sites are numbered in the structure's order.", "The listed frequencies are harmonic, at Γ and transverse, with each degenerate set given once. Stability away from Γ wasn't calculated.", "The static permittivity is for a cell that keeps its shape, so it leaves out any part from a piezoelectric strain.", "The values leave out spin–orbit coupling.", "The remaining notes are on the crystal's structure and ground state.", "r²SCAN puts Cu's and Ag's filled d levels too high, so such a compound's gap is typically 0.6 to 1.1 eV too narrow, and can close."], "values": {"static_permittivity": 12.7, "electronic_permittivity": 6.44, "ionic_permittivity": 6.3, "refractive_index": 2.54, "principal_refractive_indices": [2.49, 2.512, 2.612], "birefringence": 0.123, "reflectance_below_the_gap": 0.189, "electronic_polarisability_Å3_per_formula_unit": 47.0, "static_permittivity_tensor": [[10.4, 0, 0], [0, 14.3, 0], [0, 0, 13.5]], "electronic_permittivity_tensor": [[6.62, 0, 0.29], [0, 6.31, 0], [0.29, 0, 6.41]], "born_charges_e": [{"site": "Ag1", "mean": 1.1, "tensor": [[1.12, -0.01, 0.04], [-0.01, 0.98, 0.07], [-0.07, 0.02, 1.21]]}, {"site": "Ag2", "mean": 1.08, "tensor": [[1.09, -0.02, 0.13], [0.05, 1.07, 0.04], [0, -0.07, 1.07]]}, {"site": "Ag3", "mean": 1.07, "tensor": [[1.04, 0.13, -0.01], [0.09, 1.15, 0], [0, 0.03, 1.03]]}, {"site": "Ag4", "mean": 1.06, "tensor": [[1.02, 0.07, -0.07], [0.03, 1.01, 0.05], [0, 0, 1.15]]}, {"site": "Hg", "mean": 2.54, "tensor": [[2.63, -0.02, 0.45], [-0.15, 2.77, 0.31], [0.18, 0.05, 2.22]]}, {"site": "Si1", "mean": 2.98, "tensor": [[3.33, -0.2, -0.41], [0.23, 2.7, 0.37], [0.12, -0.11, 2.92]]}, {"site": "Si2", "mean": 3.05, "tensor": [[2.99, 0.27, 0.01], [-0.54, 3.26, 0.57], [0.56, -0.21, 2.91]]}, {"site": "S1", "mean": -1.89, "tensor": [[-2.64, 0.61, 0.39], [0.48, -1.56, -0.17], [0.33, -0.22, -1.48]]}, {"site": "S2", "mean": -1.69, "tensor": [[-1.44, 0.27, -0.09], [0.31, -2.34, 0.35], [-0.14, 0.24, -1.31]]}, {"site": "S3", "mean": -1.68, "tensor": [[-1.43, -0.24, 0.31], [-0.17, -1.43, 0.5], [0.22, 0.58, -2.17]]}, {"site": "S4", "mean": -1.9, "tensor": [[-2.96, -0.57, -0.29], [-0.55, -1.25, 0.15], [-0.45, 0.23, -1.49]]}, {"site": "S5", "mean": -1.9, "tensor": [[-1.45, 0.16, 0.09], [-0.13, -3.02, -0.19], [0.11, -0.52, -1.23]]}, {"site": "S6", "mean": -1.89, "tensor": [[-1.43, 0.37, 0.37], [0.48, -2.11, -0.42], [0.29, -0.44, -2.11]]}, {"site": "S7", "mean": -1.94, "tensor": [[-1.87, 0.1, -0.9], [0.11, -1.23, 0.15], [-1.14, 0.38, -2.72]]}], "infrared_active_frequencies_cm-1": [23, 23, 29, 29, 31, 32, 33, 33, 37, 40, 41, 41, 43, 47, 48, 52, 54, 59, 61, 61, 63, 66, 69, 73, 76, 77, 87, 111, 120, 133, 141, 143, 147, 157, 160, 162, 163, 178, 179, 192, 195, 196, 198, 208, 209, 228, 229, 235, 236, 237, 243, 245, 247, 251, 252, 260, 261, 270, 271, 276, 277, 282, 286, 293, 296, 357, 360, 387, 387, 416, 423, 457, 457, 495, 500, 517, 520, 531, 540, 558, 567], "permittivity_that_each_adds": [0.2, 1.0, 0.04, 0.78, 0.0, 0.13, 0.03, 0.06, 0.01, 0.35, 0.01, 0.04, 0.05, 0.01, 0.01, 0.04, 0.09, 0.03, 0.0, 0.04, 0.02, 0.01, 0.0, 0.04, 0.03, 0.01, 0.0, 0.94, 0.52, 0.4, 0.03, 0.0, 0.0, 0.0, 0.0, 0.0, 0.01, 0.02, 0.0, 0.01, 0.01, 0.0, 0.01, 0.01, 0.01, 0.0, 0.0, 0.01, 0.01, 0.01, 0.01, 0.0, 0.04, 0.06, 0.0, 0.15, 0.0, 0.0, 0.06, 0.01, 0.02, 0.02, 0.0, 0.02, 0.0, 0.0, 0.03, 0.01, 0.0, 0.01, 0.27, 0.03, 0.0, 0.06, 0.1, 0.11, 0.08, 0.07, 0.0, 0.05, 0.04], "other_optical_frequencies_cm-1": [], "highest_polar_longitudinal_frequency_cm-1": 576}, "structure": {"cell": {"a": 17.298, "b": 6.697, "c": 10.551, "beta": 92.41}, "sites": [["Ag", "4a", 0, 0.0954, 0], ["Ag", "4a", 0.0646, 0.2739, 0.3649], ["Ag", "4a", 0.2174, 0.3046, 0.0668], ["Ag", "4a", 0.2758, 0.1708, 0.4532], ["Hg", "4a", 0.4316, 0.1592, 0.1908], ["Si", "4a", 0.1395, 0.1824, 0.7101], ["Si", "4a", 0.3482, 0.3282, 0.7813], ["S", "4a", 0.0545, 0.3259, 0.8217], ["S", "4a", 0.1091, 0.1144, 0.1686], ["S", "4a", 0.1616, 0.3414, 0.5456], ["S", "4a", 0.2436, 0.1739, 0.8443], ["S", "4a", 0.316, 0.3674, 0.2509], ["S", "4a", 0.3888, 0.1913, 0.6142], ["S", "4a", 0.4277, 0.2799, 0.9348]], "relaxed_in": "r²SCAN", "starting_structure": "a guess, made by putting other elements into another crystal's structure, and relaxing or resizing it with learned potentials"}, "ground_state": {"method": "r²SCAN", "program": "dft", "energy_above_hull_meV_per_atom": 3, "magnetic_order": "none"}, "notes_on_the_results": {"notes": ["Of the 6.30 that the ions add to the mean permittivity, 1.00 comes from the vibration at 23 cm⁻¹ (kinetic energy 52% Ag, 35% Hg and 13% S), 0.94 from that at 111 cm⁻¹ (51% S, 30% Ag and 14% Si) and 0.78 from that at 29 cm⁻¹ (65% Hg and 26% Ag). The lowest vibration that adds 0.1 or more is at 23 cm⁻¹ (45% Hg, 43% Ag and 11% S), and adds 0.20. The polar vibrations' mean frequency, weighted by what each adds and taken over inverse squares, is 40 cm⁻¹.", "The lowest optical vibration's kinetic energy is 45% Hg, 43% Ag and 11% S, and the highest one's 64% Si and 36% S."]}, "run_times": {"this_property": ["r²SCAN DFPT Γ-point phonons, permittivity and Born charges with their ground state (28 atoms, 24 k-points, further k-points of its own for the field's response): 14 min on 16 vCPUs (Intel Xeon).", "r²SCAN DFPT Γ-point phonons with their ground state (28 atoms, 108 k-points): 24 min on 16 vCPUs (Intel Xeon).", "Together these used 10 vCPU-hours."]}}